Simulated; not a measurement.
{"formula": "Sc6OsO12", "space_group": "R-3", "property": "refractive index and optical absorption", "method": {"name": "r²SCAN by independent particles, moved to HSE06's gap, without excitons, local fields, phonons or spin–orbit coupling", "program": "dft", "known_error": "We have no test on magnets, and in our tests on 54 other crystals with direct gaps over 1.2 eV, it missed the refractive index measured below the gap by 3% on average."}, "notes": ["Spin–orbit coupling, which is left out, may change the gap and this spectrum.", "The onsets share the error of HSE06's gap. In our one test on a magnet of a 4d or 5d metal HSE06's gap was about 2 eV wider than the measured one, and in 44 magnetic insulators of 3d metals it missed by 0.7 eV on average.", "The remaining notes are on the crystal's structure and ground state.", "The magnetic orders were compared without spin–orbit coupling, which is strong on Os, and can change which is lowest.", "r²SCAN can choose the wrong magnetic order, or give one to a crystal that really has none."], "caution": "Some of these results are doubtful; see the notes after them.", "values": {"refractive_index_at_long_wavelengths": 2.3, "electronic_permittivity": 5.31, "refractive_index_at_589_nm": 2.32, "refractive_index_at_589_nm_by_polarisation": {"across c": 2.3, "along c": 2.35}, "birefringence_at_long_wavelengths": 0.198, "birefringence_at_589_nm": 0.126, "abbe_number": null, "onset_of_direct_absorption_at_1_per_μm_eV": 1.44, "onset_above_band_gap_eV": 0.05, "onset_of_direct_absorption_at_10_per_μm_eV": 1.61, "direct_absorption_at_589_nm_per_μm": 0.3, "efficiency_of_an_ideal_solar_cell_0.5_μm_thick_by_direct_absorption_percent": 21.7}, "structure": {"cell": {"a": 9.242, "c": 8.714}, "sites": [["Sc", "18f", 0.0337, 0.2494, 0.6401], ["Os", "3a", 0, 0, 0], ["O", "18f", 0.0255, 0.1864, 0.8814], ["O", "18f", 0.0247, 0.2174, 0.3948]], "relaxed_in": "r²SCAN", "starting_structure": "a calculated one from the Alexandria database"}, "ground_state": {"method": "r²SCAN", "program": "dft", "energy_above_hull_meV_per_atom": 0, "magnetic_order": "antiferromagnetic"}, "notes_on_the_results": {"notes": ["Every transition is moved up by 1.15 eV, which makes the least direct gap 1.44 eV, as in HSE06. The band gap in HSE06 is 1.39 eV, and without phonons nothing is absorbed between the two.", "The transition across r²SCAN's least direct gap is forbidden or nearly so: its Kane energy 2|p|²/m is under 0.01 eV. The first transition at that point whose mean Kane energy is 1 eV or more lies 2.38 eV higher.", "Some polarisation reaches 1 per μm at 1.44 eV, and each has done so by 2.19 eV. But they don't all reach it at once until 2.65 eV.", "Up to 8 eV, the mean ε₂, smoothed by 0.1 eV, has peaks of 2.0 at 1.6 eV and 4.0 at 4.2 eV.", "Light of 589 nm lies above the direct gap, so the index there is the real part of a complex one, which we haven't tested and which can change fast with the wavelength. The mean index rises by 0.3471 from 656 to 486 nm, for an Abbe number of 3.8, which doesn't count, since the crystal absorbs at or near those wavelengths.", "Sunlight (AM1.5G) offers 33.4 mA/cm² above the band gap of 1.39 eV, of which a film 500 nm thick on a mirror, with no reflection at its front, absorbs 21.8. With only the radiative loss of a perfect absorber with that gap, a film's efficiency would be 21.7%. That is as uncertain as the absorption near the edge.", "The shift exceeds the gap that it corrects, so the strength of the absorption near the edge is uncertain. Where that absorption is strong, the index is uncertain too, even at long wavelengths. In a magnet one shift for all transitions is crude, and those within an ion's own shell, which colour many such crystals, are missing. Its magnetic order, with its orbitals, has less symmetry than the given structure, and so adds to any difference between polarisations. Domains, or warmth, would average that part out. If p, d or f levels of Os form a band edge, spin–orbit coupling mixes them, which can brighten a weak or forbidden transition, though not one that parity forbids, and can shrink the spread between polarisations.", "The order of its spins splits polarisations that the given structure makes alike, so the spread of the onsets is unsure, and the birefringence may owe something to that order.", "HSE06 can hold up moments and open a false gap in a compound of a 4d or 5d metal that is really a metal, as many ruthenates and molybdates are.", "The remaining notes are on the crystal's structure and ground state.", "In its magnetic order, a distortion strains the crystal by up to 0.9% and shifts atoms by up to 0.05 Å, which is averaged out in the structure that is given.", "The ground state's band edges weren't searched for again with spin–orbit coupling, so its gap with that may be too wide.", "Without a U, the gap in r²SCAN of a compound with moments on an open d shell can be several times too narrow."]}, "run_times": {"this_property": ["HSE06 single point with band energies (38 atoms, 18 k-points, bands at 7 k-points, spin-polarised): 2.3 min on 16 vCPUs (Intel Xeon).", "r²SCAN single point with independent-particle optics (38 atoms, 128 k-points, 323 bands, k·p interpolation between the k-points, spin-polarised): 5.9 min on 16 vCPUs (Intel Xeon).", "r²SCAN single point with independent-particle optics (38 atoms, 128 k-points, 1 k-point for the optics, 113 empty bands, spin-polarised): 78 s on 16 vCPUs (AMD EPYC).", "Together these used 2.5 vCPU-hours."]}}